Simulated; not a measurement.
{"series": "on amorphous HfO₂ with 6.7 OH per nm²: first a precursor of Hf binds at O–H and loses NMe₂ as HNMe₂; and in this step the grafted group loses NMe₂ as HNMe₂ to another O–H", "what_changes": "the rest of the precursor", "about": "These values are gathered from the members' own records, and the series may have further members that aren't given here. A pair of members is compared in the methods that have both. The methods disagree on it if two put it in opposite orders, each by more than any stated margin, and it's otherwise too close to tell if one is within that margin. Signs are counted likewise. A percentage is null where the mean size is within the margin. Agreement between methods doesn't show that they're right.", "quantities": [{"quantity": "the reaction energy, in eV", "methods_and_checks": ["Plane-wave PAW DFT on slabs in the DFT code, with no zero-point terms. A learned potential proposed the structures, r²SCAN+rVV10 converged them, and any other method is a single point on those. This sort of step missed our check against measurements. Against 4 measured apparent activation energies, of silanes with silica's OH and of water with Al–CH₃, with zero-point terms added, r²SCAN+rVV10 was off by 0.27 eV on average (31% of their mean size), and too low in 2. On the same structures the error was 0.26 eV (30%) in HSE06-D3(BJ), 0.28 eV (33%) in rev-vdW-DF2, 0.48 eV (56%) in RPBE. Of 5 differences over 0.3 eV between those cases, r²SCAN+rVV10 had the right sign in 3, and was off by 0.45 eV (55%) on average. One reference was measured in supercritical CO₂, and one is our slope through two measured rates. No barrier of a metal precursor, or on a nitride, was checked. As a rough test of energies, one molecule's ligand exchanges in r²SCAN+rVV10 released this share of a whole cycle's measured heat, which includes the film's condensation: 72% for Al₂O₃. RPBE has no dispersion term, so can put a state that dispersion binds, as it does a large adsorbed molecule, far too high. The methods' agreement is therefore also counted without it."], "members": [{"member": "Hf(NMe₂)₄", "note": "It lies at whichever site of one amorphous patch its own search chose, so a difference from another member can be that of their sites.", "r²SCAN+rVV10": -0.18, "HSE06-D3(BJ)": -0.21, "rev-vdW-DF2": -0.2, "RPBE": -0.74, "ωB97M-V": -0.21}, {"member": "HfCp(NMe₂)₃", "note": "Its own record lists a doubt. It lies at whichever site of one amorphous patch its own search chose, so a difference from another member can be that of their sites.", "r²SCAN+rVV10": -0.47, "HSE06-D3(BJ)": -0.52, "rev-vdW-DF2": -0.52, "RPBE": -0.93, "ωB97M-V": -0.49}], "agreement": {"margin": 0.03, "all methods but RPBE": {"on_each_member's_sign": {"agree": 2, "disagree": 0}, "on_each_pair's_order": {"agree": 1, "disagree": 0}}, "all methods": {"on_each_member's_sign": {"agree": 2, "disagree": 0}, "on_each_pair's_order": {"agree": 1, "disagree": 0}}, "HSE06-D3(BJ) against r²SCAN+rVV10": {"on_each_member's_sign": {"agree": 2, "disagree": 0}, "on_each_pair's_order": {"agree": 1, "disagree": 0}, "mean_difference": -0.04, "mean_absolute_difference_as_percent_of_the_mean_size": 12.3, "mean_absolute_difference_in_changes_between_members_as_percent_of_their_mean_size": 6.9}, "rev-vdW-DF2 against r²SCAN+rVV10": {"on_each_member's_sign": {"agree": 2, "disagree": 0}, "on_each_pair's_order": {"agree": 1, "disagree": 0}, "mean_difference": -0.035, "mean_absolute_difference_as_percent_of_the_mean_size": 10.8, "mean_absolute_difference_in_changes_between_members_as_percent_of_their_mean_size": 10.3}, "ωB97M-V against r²SCAN+rVV10": {"on_each_member's_sign": {"agree": 2, "disagree": 0}, "on_each_pair's_order": {"agree": 1, "disagree": 0}, "mean_difference": -0.025, "mean_absolute_difference_as_percent_of_the_mean_size": 7.7, "mean_absolute_difference_in_changes_between_members_as_percent_of_their_mean_size": 3.4}, "RPBE against r²SCAN+rVV10": {"on_each_member's_sign": {"agree": 2, "disagree": 0}, "on_each_pair's_order": {"agree": 1, "disagree": 0}, "mean_difference": -0.51, "mean_absolute_difference_as_percent_of_the_mean_size": 156.9, "mean_absolute_difference_in_changes_between_members_as_percent_of_their_mean_size": 34.5}}}]}